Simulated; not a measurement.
{"formula": "SrCu2GeSe4", "space_group": "Ama2", "property": "point defect", "of": {"defect": "Ge vacancy"}, "method": {"name": "r²SCAN supercell at one k-point, searched from several starting structures in PBEsol, corrected for its size, and set against HSE06's band edges", "program": "VASP 6.6.1, with our DFT code for the band edges and the permittivity, and pydefect 0.10.1 for the correction"}, "notes": ["Charges from +2 to −4 were calculated, in a supercell of 48 atoms whose images lie 10.8 Å apart. There, at one mean-value k-point, away from Γ, VASP relaxed 48 defect structures with PBEsol, and then, with r²SCAN, the best at each charge that the defect held. A relaxation stops, often at its first step in the second functional, once it is predicted to gain under 4 meV more in the first or 8 meV in the second, and that gain is counted. One that runs out of steps may have up to 50 meV left. The size correction (after Kumagai and Oba) uses a static permittivity of 11.5 to 12.7 by axis.", "The remaining notes are on the crystal's structure and ground state.", "r²SCAN puts Cu's and Ag's filled d levels too high, so such a compound's gap is typically 0.6 to 1.1 eV too narrow, and can close."], "caution": "Some of these results are doubtful; see the notes after them.", "structure": {"cell": {"a": 10.763, "b": 10.816, "c": 6.57}, "sites": [["Sr", "4a", 0, 0, 0], ["Cu", "8c", 0.1301, 0.2189, 0.4054], ["Ge", "4b", 0.25, 0.3536, 0.903], ["Se", "4b", 0.25, 0.0522, 0.2451], ["Se", "4b", 0.25, 0.3934, 0.2587], ["Se", "8c", 0.0765, 0.2471, 0.7589]], "relaxed_in": "r²SCAN", "starting_structure": "a calculated one from the Materials Project"}, "values": {"host_band_gap_eV": 1.7, "stable_charges": [2, -2, -3], "further_charges_may_be_stable": true, "transition_levels": [{"charges": "+2/-2", "above_valence_band_eV": null, "below_conduction_band_eV": null}, {"charges": "-2/-3", "above_valence_band_eV": 1.48, "below_conduction_band_eV": 0.22}], "formation_energy_with_fermi_level_at_valence_band_top_eV": {"+2": 2.06, "+1": 2.72, "0": 3.54, "-2": 4.62, "-3": 6.1, "-4": 7.95}, "formation_energy_with_fermi_level_in_mid_gap_eV": null, "growth_for_these_energies": {"favours_the_defect": "most", "chemical_potentials_from_elements_at_0_K_eV": {"Ge": 0.0}, "in_equilibrium_with": ["the phases into which the crystal would decompose, in its place", "elemental Ge"]}, "unpaired_electrons": {"+2": 0, "-2": 0, "-3": 1}, "capture_of_a_carrier": {"charge_before": 2, "captures": "electron", "zero_phonon_line_eV": 1.03, "relaxation_energy_eV": 0.24, "mean_phonon_energy_meV": null, "huang_rhys_factor": null, "classical_barrier_to_nonradiative_capture_eV": null, "emission_peak_if_radiative_eV": 0.79, "emission_width_at_300_K_eV": 0.27}}, "ground_state": {"method": "r²SCAN", "program": "our DFT code", "energy_above_hull_meV_per_atom": 12, "magnetic_order": "none"}, "notes_on_the_results": {"notes": ["Aligned by the mean electrostatic potential, HSE06's valence-band top lies 0.62 eV below r²SCAN's, and its conduction-band bottom 0.15 eV above r²SCAN's, whose gap is 0.92 eV with the supercell's settings. Unless it is said below, a deep level stays put while those edges move, so its depth changes by that edge's shift.", "It isn't clear whether one of its orbitals shifts with a band edge from r²SCAN to HSE06, which leaves its donor level, its acceptor level and its formation energy unsettled.", "At a charge of −3, with one unpaired electron and 49% of the atoms' spin on two Se, its 4 nearest Se (at first 2.39 Å away) move by up to 0.1 Å outwards and 0.3 Å inwards. At a charge of −2, one Se atom nearby moves 1.1 Å, and then has 2 Cu at 2.37 Å and 1 Se at 2.58 Å. At a charge of +2, one Se atom nearby moves 2.3 Å, into the empty site, and then has 3 Se at 2.44 to 2.47 Å.", "At a charge of 0 it or the atoms near it can rearrange, but the best such structure that was found misses being stable by 0.20 eV where it comes nearest: one Se atom nearby moves 2.2 Å, into the empty site, and then has 2 Se at 2.43 Å.", "These energies put the crystal 12 meV per atom above its competing phases of other formulas, which is within the functional's error, so it is taken as level with them, which narrows the chemical potentials' range or fixes them.", "At a charge of +2 the defect can capture an electron from the conduction-band bottom, which frees 1.03 eV. The atoms then rearrange, by 32.4 amu^½ Å in mass-weighted distance, and give 0.24 eV to phonons, so the emission peaks at 0.79 eV. Of that relaxation, 0.10 eV is the correction for the cell's size, mostly for the ions' polarisation beyond it. The motion and its forces are only those within the cell. An atom moves by 1.5 Å or more, so that distance is too long if a like site lies nearer. By the forces that set off that motion, the phonons' mean energy is 17 meV, and so the Huang–Rhys factor is 14. That makes the band 0.15 eV wide at half its height in the cold, and 0.27 eV at 300 K. The two states' parabolas cross 0.64 eV up, which is the classical barrier to capture without light. Any error in HSE06's gap passes into these energies. This capture is at the level (+2/+1), 0.66 eV above the valence-band top and 1.03 eV below the conduction-band bottom. That isn't among the levels above, since the state at a charge of +1 misses being stable by 0.02 eV where it comes nearest. In that state, with one unpaired electron and 54% of the atoms' spin on two Se, one Se atom nearby moves 2.3 Å, into the empty site, and then has 3 Se at 2.43 to 2.77 Å. One pair of parabolas doesn't describe so long a move, so the phonons' energy, the Huang–Rhys factor and the barrier can't be trusted. In our tests in GaN, this method's emission peaks were 0.15 to 0.9 eV too low.", "At a charge of −2 or above, the vacancy's holes can bond the anions around it in many ways. So further starting structures brought those anions together, or moved one towards the empty site. The most promising new structures, if any, were also relaxed in r²SCAN, and count where it finds them clearly lower. A still lower one isn't ruled out. That near the conduction-band bottom, and at so high a charge, (−2/−3) may not lie in the gap at all, given the error of the correction for the cell's size.", "With the Fermi level at the conduction-band bottom, Cu on Ge's site and a distant vacancy of Cu together cost 2.0 eV less, so there this vacancy may turn into such a pair. The closed shell at a charge of −4 didn't come out stable, but may be, since in r²SCAN the size correction and the valence-band top's move to HSE06's come to over two thirds of its level's height.", "These numbers aren't settled, and are only for information. With the Fermi level at the valence-band top, the formation energy came out at 4.06 eV at a charge of −1. Counted from the valence-band top, the runs put the level (+2/−2) at 0.64 eV. In mid-gap the formation energy came out at 2.92 eV.", "The size correction reaches 3.1 eV, so the energy at a charge of −3 and −4 is less sure. At a charge of +2 it has in effect become Se on Ge's site beside a vacancy of Se. No barrier to that change was calculated, so a plain vacancy may persist, with other levels. Only the nearest neighbours are listed, so longer bonds may be left out."], "on_the_method": {"known_error": "This sort of defect wasn't checked systematically, but donors' levels deeper than 0.1 eV were 0.4 eV from measured ones on average, and anion vacancies' 0.6 eV; formation energies were 0.5 eV off for Schottky and Frenkel pairs, nearly all in halides, and a like calculation of neutral oxygen vacancies was 0.8 eV off."}}, "run_times": {"this_property": ["Our DFT code, r²SCAN single point (16 atoms, 32 k-points): 11 s on 4 vCPUs (Intel Xeon 6975P-C).", "Our DFT code, HSE06 single point with band energies (16 atoms, 63 k-points, bands at 3 k-points): 6.8 min on 16 vCPUs (Intel Xeon).", "Our DFT code, r²SCAN single point with band energies (16 atoms, 63 k-points, bands at 4 k-points): 29 s on 4 vCPUs (Intel Xeon).", "Our DFT code, r²SCAN DFPT Γ-point phonons, permittivity and Born charges with their ground state (16 atoms, 75 k-points, 320-point k-mesh for the density and further k-points of its own for the field's response): 8.2 min on 16 vCPUs (AMD EPYC).", "pydefect, finite-size charge corrections, 53 runs: 2 to 4 s each on 4 vCPUs, summing to 2.1 min.", "Its runs, timed or not, include those on the perfect crystal, and any on an element, but not those behind its hull of competing phases."]}}